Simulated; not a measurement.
{"formula": "Li4TlSbO6", "space_group": "C2", "property": "relaxed structure and formation energy", "method": {"name": "r²SCAN", "program": "our DFT code", "known_error": "On oxides and halides in our tests, it missed measured formation enthalpies by 0.07 eV per atom and volumes by 1% on average. Its competing phases and elements may have used any of our builds. Put on one zero, their energies agreed within 0.13 meV per atom in nine of ten, but about one magnetic run in fifty ended in another state."}, "notes": ["A learned potential took the relaxation's first steps, and DFT finished it. No distortion of lower symmetry was looked for, except any that an order of spins or orbitals brings, so the crystal may be unstable against one.", "The values with spin–orbit coupling rest on a further run, with no atom moved. All the others leave it out. In our tests on six compounds, our DFT code and VASP differed by 0.01 eV per atom on average in the coupling's effect on the formation energy.", "The hull is built from a list of measured and predicted phases of these elements, in the same method. Most of those were relaxed by a learned potential and then loosely by DFT, which in a few left the potential's cell as it was.", "Without spin–orbit coupling, which lowers free atoms of Tl, Pb, Bi and Po, the cohesive energy is too high.", "A label such as Li1 counts that element's sites, in the structure's order.", "The formation energy is relative to bcc Li, hcp Tl, rhombohedral Sb and O₂ molecules.", "Our list of phases has no other structure of this formula, so none was compared.", "The gap in r²SCAN is typically 20 to 30% too narrow, by our tests."], "structure": {"cell": {"a": 5.392, "b": 9.462, "c": 5.231, "beta": 109.32}, "sites": [["Li", "2a", 0, 0, 0], ["Li", "2a", 0, 0.3053, 0], ["Li", "2a", 0, 0.6738, 0], ["Li", "2b", 0, 0.8246, 0.5], ["Tl", "2b", 0, 0.4899, 0.5], ["Sb", "2b", 0, 0.158, 0.5], ["O", "4c", 0.2216, 0.0088, 0.7394], ["O", "4c", 0.2275, 0.1615, 0.2671], ["O", "4c", 0.2284, 0.3066, 0.7398]], "relaxed_in": "r²SCAN", "before_relaxation": {"source": "a calculated one from the Open Quantum Materials Database", "space_group": "C2", "cell": {"a": 5.424, "b": 9.387, "c": 5.25, "beta": 110.45}, "sites": [["Li", "2a", 0, 0, 0], ["Li", "2a", 0, 0.3205, 0], ["Li", "2a", 0, 0.6762, 0], ["Li", "2b", 0, 0.8329, 0.5], ["Tl", "2b", 0, 0.4992, 0.5], ["Sb", "2b", 0, 0.166, 0.5], ["O", "4c", 0.2258, 0.0146, 0.7454], ["O", "4c", 0.2257, 0.1719, 0.2669], ["O", "4c", 0.2349, 0.3163, 0.7459]]}}, "values": {"formation_energy_eV_per_atom": -1.753, "energy_above_hull_meV_per_atom": 22, "cohesive_energy_eV_per_atom": 4.08, "band_gap_eV": 2.68, "gap_is_direct": false, "least_direct_gap_eV": 2.87, "density_g_per_cm3": 5.93, "volume_Å3_per_atom": 10.49, "magnetic_order": "none", "formation_energy_with_spin_orbit_eV_per_atom": -1.742, "band_gap_with_spin_orbit_eV": 2.67, "least_direct_gap_with_spin_orbit_eV": 2.84, "dimensions_of_bonding": 3, "is_polar": true, "nearest_neighbours_Å": {"Sb–O": 2.0, "Li–O": 2.04, "Tl–O": 2.25}, "neighbours": {"Li1 and Li2": "6 O (4 at 2.04 to 2.16 and 2 at 2.46 to 2.54 Å) [LiO₆ octahedron, uneven bonds, angles 82 to 96°]", "Li3 and Li4": "6 O at 2.06 to 2.34 Å [LiO₆ octahedron, uneven bonds, angles 78 to 105°]", "Tl": "6 O (2 at 2.25 and 4 at 2.26 Å) [TlO₆ octahedron, angles 79 to 97°]", "Sb": "6 O (4 at 2.00 and 2 at 2.01 Å) [SbO₆ octahedron]", "O1, O2 and O3": "1 Sb at 2.00 to 2.01 Å, 4 Li at 2.04 to 2.54 Å and 1 Tl at 2.25 to 2.26 Å"}, "shortest_distances_of_other_pairs_Å": {"Li–Li": 2.89, "Li–Sb": 2.96, "Li–Tl": 3.07, "Tl–Sb": 3.13}, "lowest_mixture_of_other_formulas": [{"formula": "Li3SbO4", "space_group": "P2/c", "share_of_atoms": 0.667, "formation_energy_eV_per_atom": -2.022, "structure_is_from": "the Materials Project"}, {"formula": "LiTlO2", "space_group": "P4/nmm", "share_of_atoms": 0.333, "formation_energy_eV_per_atom": -1.279, "structure_is_from": "our own calculations"}], "energy_above_that_mixture_meV_per_atom": 22}, "notes_on_the_results": {"notes": ["Through their 6 O, Li1 to Li3 each share edges with 8 Li, 2 Tl and 2 Sb, and corners with 2 Li (Li–O–Li 171 to 173°), 2 Tl and 2 Sb. Through its 6 O, Li4 shares edges with 6 Li, 3 Tl and 3 Sb, and corners with 6 Li (Li–O–Li 171 to 173°). Through its 6 O, Tl shares edges with 9 Li and 3 Sb, and corners with 6 Li. Through its 6 O, Sb shares edges with 9 Li and 3 Tl, and corners with 6 Li.", "No moments survive from a start with parallel spins.", "The band gap is indirect, from a point near k = (0.46, 0, −0.59) to Γ. The least direct gap lies at Γ. Here k is in the reciprocal axes of the conventional cell."]}, "run_times": {"relaxation_and_ground_state": ["The learned potential PET-MAD, first guess at the structure, which DFT may not use (12 atoms): 15 s on 4 vCPUs (Intel Xeon).", "Our DFT code, r²SCAN single point, 3 runs (12 atoms): from 11 s (60 k-points) to 26 s (288 k-points) on 4 vCPUs (Intel Xeon), summing to 61 s.", "Our DFT code, r²SCAN relaxation (12 atoms, 80 k-points, 5 steps): 16 s on 4 vCPUs (Intel Xeon).", "Our DFT code, r²SCAN single point with band energies (12 atoms, 80 k-points, bands at 150 k-points): 5 s on 16 vCPUs (AMD EPYC).", "Our DFT code, r²SCAN single point with band energies (12 atoms, 80 k-points, bands at 26 k-points): 16 s on 4 vCPUs (Intel Xeon).", "Our DFT code, r²SCAN+SOC single point with band energies (12 atoms, 60 k-points, bands at 12 k-points): 5 s on 16 vCPUs (AMD EPYC).", "Together these used 9.9 vCPU-minutes."]}}